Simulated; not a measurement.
{"material": "amorphous SiO₂/largely crystalline HfO₂ with an oxide layer of 75% Mg and 25% Ga", "family": "dipole layers between amorphous silica and largely crystalline hafnia", "design": {"dopant": "Ga", "codopant": "Mg", "share": 75}, "added_cations_1e14_per_cm2": {"Ga": 1.81, "Mg": 5.44}, "method": "Learned potentials made this structure. NEP89 quenched the two films, and PET-MAD relaxed them, and then, with every mass set to 25 u, melted the middle of the stack at 5000 K, held it at 3200 K for 4.5 ps, cooled it to 1400 K in 9 ps and then to 100 K, and relaxed it. r²SCAN at 500 eV (PAW, Γ point, dipole correction) then relaxed it for up to 12 steps, towards 0.12 eV/Å. Atoms tagged 0 stayed where the potentials put them, and those tagged 2 moved as one body. The undoped stacks' and crystalline oxides' values were calculated beforehand in the DFT code, with the same PAW files. A threshold shift is the vacuum step of a blank, which is the same stack with a layer of HfO₂, less this stack's.", "check_against_measurements": "This method missed its check: for six elements, differences between mean shifts were 0.32 V off, where 0.25 was allowed and predicting no change gives 0.44. That supports a large change's direction, and not its size. The other quantities are unchecked. No measured shift was compared for Ga.", "limits": "There is no silicon channel, gate metal or fixed charge, and the layer was put at the interface by hand. The potentials have no explicit long-range electrostatics. PET-MAD's energies favour large dipoles more than r²SCAN's do, so it probably exaggerates differences between layers. The slab's free faces can set its gap. The melt's height is fixed by an assumed volume for each oxide, which the added thickness mostly repeats.", "note": "This is one small glass. Its step scatters from glass to glass by 0.6 to 1.2 V, depending on the layer, so only the mean of many is a prediction. A state's shares are as the DFT code divides it among the atoms, and another division would give other shares.", "zero_of_the_shifts": "The blank only adds HfO₂ to HfO₂, which should shift nothing, yet its vacuum step lies 0.26 ± 0.05 V from that of the stack with no layer, for an unknown cause. So the zero of these shifts is unsure by about that much, and those from the blank were mostly more negative than the measured ones. This layer's mean shift is negative from the blank and positive from the stack with no layer, so the calculation doesn't show which way it moves a threshold.", "threshold_shift_of_all_cells_V": {"mean": -0.257, "standard_error": 0.077, "cells": 128, "mean_from_the_stack_with_no_layer": 0.007}, "r2SCAN": {"vacuum_step_hafnia_less_silica_eV": -0.285, "slab_gap_eV": 3.79, "highest_filled_state_shares": {"O": 0.95, "Si": 0.0, "Hf": 0.01, "Mg": 0.01, "Ga": 0.04}, "lowest_empty_state_shares": {"O": 0.64, "Si": 0.19, "Hf": 0.13, "Mg": 0.05, "Ga": 0.01}, "threshold_shift_V": -1.375, "largest_force_left_eV_per_angstrom": 0.263, "dopants": {"Ga": {"effective_coordination_number": 3.96, "oxygen_bond_angstrom": 1.842, "share_of_its_oxygens_on_Si": 0.14, "share_of_its_oxygens_on_Hf": 0.57}, "Mg": {"effective_coordination_number": 3.93, "oxygen_bond_angstrom": 1.988, "share_of_its_oxygens_on_Si": 0.35, "share_of_its_oxygens_on_Hf": 0.7}}, "Si_O_Si_bridges": 45, "oxygens_on_one_Si": 6, "O_O_bonds": 0}, "structure_from_the_learned_potentials": {"cell_angstrom": [10.5, 10.5, 28.0], "elements": "O O O O O O Si O O O O Si O Si O O O O O O Si Si O O O Si O O Si Si O O Si O O O Si Si O O O Si O Si O Si O O O O O Si Si Si O O Si Si O Si O Si O Si O O O Si O O O Si O Hf Hf O O Hf O Hf Hf O O Hf O O Hf O O O O O Hf Hf Hf O O O O O O Hf O Hf O O O Hf O Hf O Hf Hf Hf O O Hf O O O O O O Hf O O O O O O O O Hf O O O Hf Hf O O Hf Hf O O Mg Mg O O Ga O Mg O O Mg Ga Mg O O Mg O O", "tags": "01110010100100101010101110010100001011001011010001100111001001001101110112221122112222222111111122212222122211122111112121111222112112212122211111111111111111111", "positions_angstrom": [[5.513, 0.102, 5.46], [9.776, 0.635, 9.799], [0.144, 6.441, 12.154], [6.386, 7.068, 10.16], [1.048, 9.253, 6.224], [4.401, 6.578, 8.348], [4.335, 3.433, 9.564], [0.268, 1.223, 5.419], [5.928, 1.188, 12.593], [9.171, 1.807, 7.405], [7.974, 6.078, 5.291], [5.58, 2.346, 13.741], [6.774, 4.021, 6.269], [9.333, 6.546, 8.033], [8.19, 0.346, 11.864], [2.059, 8.61, 8.537], [9.711, 8.843, 11.177], [5.366, 3.629, 8.351], [9.43, 6.644, 9.676], [2.837, 3.448, 8.911], [5.183, 7.644, 9.239], [8.251, 4.642, 6.07], [4.57, 4.687, 10.583], [8.126, 7.008, 12.084], [6.723, 3.01, 14.656], [6.03, 10.327, 8.474], [4.247, 4.987, 6.306], [6.314, 0.161, 10.04], [10.263, 1.562, 8.558], [2.635, 8.912, 10.025], [8.074, 7.434, 7.478], [4.642, 2.486, 6.052], [9.298, 1.867, 5.785], [9.106, 3.44, 5.348], [0.232, 0.507, 12.358], [2.879, 0.58, 5.959], [6.632, 0.055, 11.651], [1.307, 5.247, 12.203], [4.71, 0.629, 7.934], [7.489, 8.835, 5.364], [2.991, 0.704, 12.653], [4.408, 0.924, 6.344], [1.849, 8.362, 11.277], [3.115, 1.238, 11.123], [7.22, 0.104, 7.421], [4.531, 5.006, 12.151], [5.75, 8.758, 8.237], [9.016, 5.047, 7.459], [2.831, 7.26, 6.403], [1.885, 2.355, 11.102], [2.788, 0.039, 10.109], [1.318, 0.357, 6.34], [1.547, 7.996, 7.13], [1.546, 3.422, 9.897], [2.996, 5.673, 12.495], [1.354, 4.831, 10.638], [7.268, 7.373, 6.045], [4.265, 6.544, 6.726], [6.335, 8.976, 12.053], [5.257, 3.793, 6.738], [1.049, 0.831, 7.876], [6.54, 7.399, 11.736], [5.643, 7.14, 6.084], [7.098, 10.354, 5.809], [4.372, 2.098, 10.51], [4.14, 8.32, 10.241], [0.276, 7.023, 7.413], [9.646, 10.494, 11.291], [7.36, 7.872, 15.188], [0.211, 3.01, 9.132], [8.124, 0.929, 5.147], [9.567, 7.233, 11.18], [3.539, 1.29, 17.814], [0.41, 1.808, 22.422], [0.41, 7.063, 22.42], [5.663, 2.961, 22.844], [2.091, 8.893, 14.279], [7.545, 5.602, 18.514], [9.164, 8.213, 22.845], [9.161, 9.648, 21.317], [0.221, 0.148, 18.692], [6.91, 7.281, 17.652], [2.155, 8.211, 22.847], [7.41, 7.064, 22.425], [7.41, 0.559, 20.836], [3.909, 0.559, 20.834], [2.16, 4.397, 21.324], [5.66, 8.212, 22.853], [9.16, 5.77, 22.794], [7.282, 4.481, 16.9], [6.216, 2.092, 18.321], [2.247, 4.692, 19.258], [3.358, 7.192, 14.025], [1.215, 8.093, 16.114], [7.379, 0.508, 18.624], [9.336, 6.763, 18.127], [7.414, 3.285, 21.029], [3.91, 5.81, 20.839], [0.413, 5.802, 20.841], [9.268, 4.37, 19.051], [0.412, 3.276, 21.032], [3.91, 7.061, 22.425], [5.657, 0.521, 22.791], [2.159, 9.646, 21.315], [4.67, 1.654, 14.861], [0.41, 8.526, 21.022], [2.163, 5.768, 22.795], [5.662, 4.401, 21.319], [5.461, 6.359, 12.5], [3.801, 9.568, 18.225], [0.789, 4.351, 17.044], [5.66, 9.649, 21.321], [9.164, 4.399, 21.323], [5.629, 7.975, 16.115], [1.717, 6.919, 17.714], [9.097, 1.559, 18.55], [2.416, 2.629, 16.902], [5.546, 10.04, 19.233], [2.158, 2.958, 22.852], [1.752, 6.404, 14.91], [3.91, 3.284, 21.034], [4.295, 7.592, 17.967], [9.029, 9.654, 19.277], [3.862, 5.654, 18.48], [3.914, 4.085, 17.138], [9.159, 0.518, 22.789], [3.911, 8.532, 21.036], [0.41, 0.552, 20.837], [5.636, 4.936, 19.143], [4.592, 8.809, 14.269], [7.409, 5.811, 20.841], [4.51, 6.479, 15.401], [8.638, 8.335, 16.89], [9.16, 2.96, 22.849], [5.658, 5.77, 22.793], [4.943, 9.844, 16.511], [7.41, 1.815, 22.418], [0.491, 5.654, 18.606], [7.409, 8.533, 21.034], [2.159, 0.516, 22.787], [3.909, 1.811, 22.42], [3.584, 10.417, 15.06], [2.05, 9.767, 19.239], [10.466, 9.364, 17.177], [4.612, 1.734, 19.333], [1.58, 9.656, 12.62], [1.031, 4.076, 13.262], [9.54, 2.859, 15.87], [8.17, 3.904, 15.336], [4.842, 3.668, 12.986], [5.734, 3.198, 16.796], [7.586, 9.981, 16.979], [9.903, 7.79, 15.343], [8.664, 6.948, 14.132], [9.863, 2.977, 17.666], [1.351, 2.05, 13.321], [2.074, 1.705, 15.172], [0.957, 1.945, 18.05], [0.385, 4.809, 15.097], [9.062, 5.162, 14.451], [2.513, 9.602, 16.594]]}, "structure_after_r2SCAN": {"cell_angstrom": [10.5, 10.5, 28.0], "elements": "O O O O O O Si O O O O Si O Si O O O O O O Si Si O O O Si O O Si Si O O Si O O O Si Si O O O Si O Si O Si O O O O O Si Si Si O O Si Si O Si O Si O Si O O O Si O O O Si O Hf Hf O O Hf O Hf Hf O O Hf O O Hf O O O O O Hf Hf Hf O O O O O O Hf O Hf O O O Hf O Hf O Hf Hf Hf O O Hf O O O O O O Hf O O O O O O O O Hf O O O Hf Hf O O Hf Hf O O Mg Mg O O Ga O Mg O O Mg Ga Mg O O Mg O O", "tags": "01110010100100101010101110010100001011001011010001100111001001001101110112221122112222222111111122212222122211122111112121111222112112212122211111111111111111111", "positions_angstrom": [[5.513, 0.102, 5.46], [9.669, 0.661, 9.756], [0.138, 6.534, 12.073], [6.393, 7.039, 10.104], [1.048, 9.253, 6.224], [4.401, 6.578, 8.348], [4.328, 3.451, 9.556], [0.268, 1.223, 5.419], [5.638, 1.054, 12.484], [9.171, 1.807, 7.405], [7.974, 6.078, 5.291], [5.506, 2.373, 13.506], [6.774, 4.021, 6.269], [9.333, 6.546, 8.033], [8.065, 0.35, 11.867], [2.059, 8.61, 8.537], [9.718, 8.917, 11.154], [5.366, 3.629, 8.351], [9.41, 6.699, 9.655], [2.837, 3.448, 8.911], [5.187, 7.645, 9.227], [8.251, 4.642, 6.07], [4.563, 4.726, 10.527], [8.113, 7.032, 12.022], [6.921, 3.007, 13.704], [6.03, 10.327, 8.474], [4.247, 4.987, 6.306], [6.295, 0.159, 10.015], [10.263, 1.562, 8.558], [2.647, 8.928, 10.03], [8.074, 7.434, 7.478], [4.642, 2.486, 6.052], [9.298, 1.867, 5.785], [9.106, 3.44, 5.348], [0.11, 0.659, 12.269], [2.879, 0.58, 5.959], [6.517, 0.012, 11.632], [1.297, 5.353, 12.094], [4.71, 0.629, 7.934], [7.489, 8.835, 5.364], [2.887, 0.828, 12.648], [4.408, 0.924, 6.344], [1.95, 8.366, 11.342], [3.077, 1.306, 11.119], [7.22, 0.104, 7.421], [4.454, 5.044, 12.097], [5.75, 8.758, 8.237], [9.016, 5.047, 7.459], [2.831, 7.26, 6.403], [1.854, 2.432, 11.067], [2.704, 0.061, 10.154], [1.318, 0.357, 6.34], [1.547, 7.996, 7.13], [1.527, 3.479, 9.856], [2.956, 5.782, 12.334], [1.315, 4.915, 10.527], [7.268, 7.373, 6.045], [4.265, 6.544, 6.726], [6.273, 8.927, 11.984], [5.257, 3.793, 6.738], [1.049, 0.831, 7.876], [6.525, 7.367, 11.681], [5.643, 7.14, 6.084], [7.098, 10.354, 5.809], [4.347, 2.103, 10.468], [4.158, 8.361, 10.213], [0.276, 7.023, 7.413], [9.517, 10.567, 11.265], [7.218, 7.951, 14.917], [0.203, 3.021, 9.096], [8.124, 0.929, 5.147], [9.536, 7.304, 11.153], [3.13, 1.457, 17.522], [0.022, 1.679, 22.054], [0.022, 6.934, 22.052], [5.275, 2.832, 22.475], [1.852, 9.078, 14.127], [7.116, 5.478, 18.129], [8.776, 8.084, 22.476], [8.773, 9.519, 20.948], [-0.142, 0.108, 18.341], [6.573, 7.182, 17.321], [1.767, 8.082, 22.478], [7.022, 6.936, 22.057], [7.022, 0.43, 20.467], [3.521, 0.43, 20.465], [1.772, 4.268, 20.955], [5.273, 8.083, 22.484], [8.773, 5.642, 22.425], [6.84, 4.356, 16.481], [5.804, 2.043, 18.098], [1.861, 4.538, 18.862], [3.214, 7.506, 13.698], [1.021, 8.135, 15.865], [6.947, 0.437, 18.291], [8.936, 6.674, 17.994], [7.026, 3.156, 20.66], [3.522, 5.681, 20.47], [0.025, 5.673, 20.472], [8.872, 4.253, 18.687], [0.024, 3.147, 20.663], [3.522, 6.932, 22.056], [5.269, 0.392, 22.422], [1.771, 9.517, 20.947], [4.746, 1.895, 14.853], [0.022, 8.397, 20.654], [1.775, 5.64, 22.426], [5.274, 4.272, 20.951], [5.463, 6.334, 12.424], [3.455, 9.523, 18.0], [0.36, 4.365, 16.64], [5.272, 9.52, 20.952], [8.776, 4.27, 20.954], [5.49, 8.232, 15.841], [1.416, 6.875, 17.482], [8.687, 1.416, 18.439], [1.96, 2.827, 16.711], [5.237, 9.89, 18.93], [1.77, 2.829, 22.483], [1.668, 6.6, 14.594], [3.523, 3.155, 20.666], [3.952, 7.616, 17.654], [8.687, 9.453, 18.834], [3.459, 5.69, 18.16], [3.505, 4.23, 16.766], [8.771, 0.389, 22.42], [3.523, 8.404, 20.667], [0.022, 0.423, 20.468], [5.23, 4.855, 18.773], [4.38, 9.148, 14.053], [7.021, 5.682, 20.472], [4.375, 6.77, 15.037], [8.414, 8.276, 16.777], [8.773, 2.831, 22.48], [5.27, 5.641, 22.425], [4.633, 10.022, 16.39], [7.023, 1.686, 22.05], [0.11, 5.584, 18.262], [7.021, 8.404, 20.666], [1.771, 0.387, 22.419], [3.521, 1.682, 22.051], [3.347, 10.682, 14.976], [1.638, 9.674, 18.902], [10.136, 9.434, 16.708], [4.156, 1.789, 19.065], [1.464, 9.823, 12.464], [0.965, 4.209, 13.146], [8.932, 2.445, 15.78], [7.938, 3.729, 15.025], [4.581, 3.66, 12.884], [5.22, 3.117, 16.573], [7.124, 9.797, 16.692], [9.739, 7.341, 15.379], [8.416, 6.787, 14.069], [9.347, 2.835, 17.469], [1.163, 2.215, 13.183], [1.898, 1.85, 14.984], [0.508, 1.945, 17.784], [0.209, 5.239, 14.844], [8.898, 5.008, 14.228], [2.22, 9.705, 16.396]]}, "run_times": ["melt and quench of 2 cells with the learned potential PET-MAD, 64 runs (161 atoms): 2,047 to 5,762 s each on 4 vCPUs (AMD EPYC, Intel Xeon).", "r²SCAN relaxation, 128 runs (161 atoms): 95 to 1,109 s each on 16 vCPUs (AMD EPYC, Intel Xeon).", "HSE06 single point, 4 runs (161 atoms): 437 to 727 s each on 16 vCPUs (AMD EPYC, Intel Xeon)."]}